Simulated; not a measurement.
{"formula": "TaSe3", "space_group": "Pmmn", "property": "Bader charges", "method": {"name": "r²SCAN+rVV10, with Bader's analysis of the density", "program": "our DFT code", "known_error": "In our tests on over 100 crystals, our DFT code's and VASP's mean charges of an element differed by 0.01 e in the median, and by about 0.3 e at most, in perchlorates, where our DFT code's match a calculation with all the electrons."}, "notes": ["Sites are numbered by element in the order of the structure's list, and are given only where an element's atoms differ by 0.05 e or more.", "A Bader charge is not an oxidation state: in a salt it's usually smaller, and in an alloy it also counts how the atoms share the space.", "Our own script averages the atoms' charges, and gives any maximum of the density on a bond between two like atoms of a non-metal or metalloid to those atoms.", "Electrons between the atoms, as in an electride, count as an atom's unless the density has a maximum there.", "The values leave out spin–orbit coupling."], "caution": "The crystal's structure or ground state is in some doubt; see the notes after the results.", "values": {"mean_charges_e": {"Ta": 1.8, "Se": -0.6}, "charges_of_unlike_sites_e": {"Se1": -0.54, "Se2": -0.63}, "mean_basin_volumes_Å3": {"Ta": 12.8, "Se": 26.1}}, "structure": {"origin_choice": 2, "cell": {"a": 3.416, "b": 8.021, "c": 6.642}, "sites": [["Ta", "2a", 0.25, 0.25, 0.012], ["Se", "2b", 0.25, 0.75, 0.6977], ["Se", "4e", 0.25, 0.5665, 0.1955]], "relaxed_in": "r²SCAN+rVV10", "starting_structure": "a calculated one from the Alexandria database"}, "ground_state": {"method": "r²SCAN+rVV10", "program": "our DFT code", "energy_above_hull_meV_per_atom": 89, "magnetic_order": "none"}, "notes_on_the_results": {"notes": ["The remaining notes are on the crystal's structure and ground state.", "The crystal lies 89 meV per atom above another structure of this formula, one from the Materials Project in space group P2_1/m."]}, "run_times": {"this_property": ["Our DFT code, r²SCAN+rVV10 single point with Bader charges (8 atoms, 480 k-points): 47 s on 4 vCPUs (Intel Xeon)."]}}